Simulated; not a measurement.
{"formula": "La3AsPO", "space_group": "P2_1/m", "property": "magnetic moments under pressure", "method": {"name": "r²SCAN+rVV10, from cells of slightly less and more volume with the shape and atoms relaxed, at 0 K", "program": "dft", "known_error": "In our tests of r²SCAN on three strongly magnetic metals, the net moment's fall with pressure was within 12% of the measured one in two of them, but three times too small in YFe₂, and in 29 crystals whose d ln m/d ln V was 1 or more, another meta-GGA found no magnetic order in half, and typically differed by a factor of two in the rest."}, "caution": "The crystal's structure or ground state is in some doubt; see the notes after the results.", "values": {"log_moment_slope_with_log_volume": null, "hydrostatic_bulk_modulus_GPa": 61.1}, "structure": {"cell": {"a": 8.72, "b": 4.177, "c": 9.095, "beta": 100.53}, "sites": [["La", "2e", 0.0856, 0.25, 0.3307], ["La", "2e", 0.3207, 0.25, 0.9869], ["La", "2e", 0.6058, 0.25, 0.3538], ["As", "2e", 0.666, 0.25, 0.7151], ["P", "2e", 0.1546, 0.25, 0.6583], ["O", "2e", 0.5886, 0.25, 0.0894]], "relaxed_in": "r²SCAN+rVV10", "starting_structure": "a calculated one from the Alexandria database"}, "ground_state": {"method": "r²SCAN+rVV10", "program": "dft", "energy_above_hull_meV_per_atom": 33, "magnetic_order": "ferromagnetic", "kind_of_order_is_decided_in_this_method": false}, "notes_on_the_results": {"notes": ["With 2% less and more volume (steps of 0.02 in ln V), and the shape and atoms relaxed, in the same magnetic order, the pressure changes by +1.27 and −1.17 GPa, which is a bulk modulus of 61.1 GPa. Each 1% of volume changes a by 0.33%, b by 0.25% and c by 0.40%, and the angles too.", "The moments are too weak for a slope, at 0.042 μB per atom. From the squeezed cell to the stretched one, the integral of the spin density's size is 0.041, 0.042 and 0.043 μB per atom.", "The remaining notes are on the crystal's structure and ground state.", "The magnetic order is undecided, since no order with opposed spins was tried. DFT often gives a metal weak moments that the real one lacks, so this one's may not be real."]}, "run_times": {"this_property": ["r²SCAN+rVV10 relaxation in a fixed cell, 7 runs (12 atoms, 300 k-points, spin-polarised): from 89 s (3 steps) to 2.5 min (4 steps) on 16 vCPUs (AMD EPYC), summing to 14 min."]}}